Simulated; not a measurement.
{"formula": "Sc12Cu6Sn", "space_group": "Im-3", "property": "plasma frequency and Fermi velocity", "method": {"name": "r²SCAN", "program": "The DFT code and BoltzTraP2 26.3.1", "known_error": "In our tests on 28 metals, its plasma frequencies missed the measured ones by 13% in the median and were mostly too high, most of all in the magnets Fe and FeSn, at 1.7 and 2.6 times the measured."}, "notes": ["BoltzTraP2 interpolated the bands from 211 irreducible k-points. The sums over the Fermi surface are at 300 K, without spin–orbit coupling. The plasma frequency is Drude's, unscreened. All electrons are taken to have one mean free path λ, which isn't calculated. Correlations that make electrons heavier are left out."], "values": {"plasma_frequency_eV": 1.85, "rms_fermi_velocity_1e5_m_per_s": 1.64, "resistivity_times_mean_free_path_1e-16_ohm_m2": 26.9}, "structure": {"cell": {"a": 9.154}, "sites": [["Sc", "24g", 0, 0.1905, 0.295], ["Cu", "12e", 0.1287, 0, 0.5], ["Sn", "2a", 0, 0, 0]], "relaxed_in": "r²SCAN", "starting_structure": "a calculated one from the Alexandria database"}, "ground_state": {"method": "r²SCAN", "program": "dft", "energy_above_hull_meV_per_atom": 44, "magnetic_order": "none"}, "notes_on_the_results": {"notes": ["On their own k-mesh, these sums have 0.98 states per eV and atom at the Fermi level."]}, "run_times": {"this_property": ["r²SCAN single point with band energies, 7 runs (19 atoms, 5×5×5 k-mesh): from 13 s (bands at 18 k-points) to 1.8 min (bands at 320 k-points) on 16 vCPUs (Intel Xeon), summing to 5.3 min.", "BoltzTraP2, band interpolation and Boltzmann transport, 4 runs (19 atoms): from 5 s (11 bands, 18 irreducible k-points) to 6 s (12 bands, 37 irreducible k-points) on 4 vCPUs (AMD EPYC), summing to 21 s.", "Together these used 87 vCPU-minutes."]}}